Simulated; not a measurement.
{"formula": "GaZr4S8", "space_group": "R-3m", "property": "plasma frequency and Fermi velocity", "method": {"name": "r²SCAN+rVV10", "program": "The DFT code and BoltzTraP2 26.3.1", "known_error": "In our tests on 28 metals, its plasma frequencies missed the measured ones by 13% in the median and were mostly too high, most of all in the magnets Fe and FeSn, at 1.7 and 2.6 times the measured."}, "notes": ["BoltzTraP2 interpolated the bands from 231 irreducible k-points. The sums over the Fermi surface are at 300 K, without spin–orbit coupling. The plasma frequency is Drude's, unscreened. All electrons are taken to have one mean free path λ, which isn't calculated. Correlations that make electrons heavier are left out."], "values": {"plasma_frequency_eV": 2.08, "rms_fermi_velocity_1e5_m_per_s": 3.52, "resistivity_times_mean_free_path_1e-16_ohm_m2": 42.1, "lowest_plasma_frequency_eV": 0.96, "highest_plasma_frequency_eV": 2.46, "resistivity_times_mean_free_path_along_best_axis_1e-16_ohm_m2": 30.8, "resistivity_times_mean_free_path_along_worst_axis_1e-16_ohm_m2": 159}, "structure": {"cell": {"a": 7.251, "c": 19.634}, "sites": [["Ga", "3a", 0, 0, 0], ["Zr", "3b", 0, 0, 0.5], ["Zr", "9d", 0.5, 0, 0.5], ["S", "6c", 0, 0, 0.2417], ["S", "18h", 0.1656, 0.8344, 0.0895]], "relaxed_in": "r²SCAN+rVV10", "starting_structure": "a calculated one from the Alexandria database"}, "ground_state": {"method": "r²SCAN+rVV10", "program": "dft", "energy_above_hull_meV_per_atom": 57, "magnetic_order": "none"}, "notes_on_the_results": {"notes": ["The plasma frequency is 2.46 eV in the ab plane and 0.96 along c, with a root mean square of 2.08. On their own k-mesh, these sums have 0.31 states per eV and atom at the Fermi level.", "The resistivity times λ is 30.8 × 10⁻¹⁶ Ω m² in the ab plane and 159 along c, with a harmonic mean of 42.1.", "The remaining notes are on the crystal's structure and ground state.", "Another structure of this formula, one built by analogy with a form of GaTi₄S₈, in space group F-43m, lies 15 meV per atom below the crystal."]}, "run_times": {"this_property": ["r²SCAN+rVV10 single point with band energies, 5 runs (13 atoms, 196 k-points): from 9 s (bands at 40 k-points) to 25 s (bands at 320 k-points) on 16 vCPUs (AMD EPYC), summing to 84 s.", "BoltzTraP2, band interpolation and Boltzmann transport, 3 runs (13 atoms, 4 bands): from 2 s (40 irreducible k-points) to 3 s (231 irreducible k-points) on 4 vCPUs (AMD EPYC), summing to 7 s.", "Together these used 23 vCPU-minutes."]}}